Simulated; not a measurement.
{"formula": "Co2FeSi", "space_group": "Fm-3m", "property": "relaxed structure and ground state", "method": {"name": "r²SCAN", "program": "VASP 6.6.1", "in_general": "The crystal is relaxed with density functional theory in VASP, a plane-wave PAW code, using r²SCAN, a meta-GGA functional, with spin. DFT starts from a learned potential's guess (PET-MAD or PET-OMat) where that lies near the starting structure, and from the starting structure too where the guess goes far. A few collinear magnetic orders are tried wherever a moment survives, and the relaxation keeps the starting symmetry unless such an order lowers it. All this is at 0 K, for perfectly ordered crystals, without zero-point energy, spin–orbit coupling, a Hubbard U or long-range dispersion forces. VASP gives the energies, forces and stresses, and our own optimiser moves the atoms and the cell, with the stress corrected for the finite cutoff.", "caveats": ["In our tests r²SCAN made most magnetic metals' net moments too large, a few by over half. A weak moment can be several times too large, and even a large one may not be real.", "r²SCAN puts the magnetic metals Cr, Fe and Co too low in energy beside many of their compounds, so one that has been made can seem unstable, most of all where that element is among its competing phases. In our tests, the formation energies of CoSb, Co₂P, Zr₂Co, HfCo₂, FeGe, FeSi and Cr₃Si lay about 0.1 to 0.2 eV per atom above measured ones, but those of Pt's alloys with Cr or Fe (CrPt₃, FePt, FePt₃ and Fe₃Pt) lay about as far below."]}, "notes": ["r²SCAN puts the magnetic metals Cr, Fe and Co too low in energy beside many of their compounds, so one that has been made can seem unstable, most of all where that element is among its competing phases. In our tests, the formation energies of CoSb, Co₂P, Zr₂Co, HfCo₂, FeGe, FeSi and Cr₃Si lay about 0.1 to 0.2 eV per atom above measured ones, but those of Pt's alloys with Cr or Fe (CrPt₃, FePt, FePt₃ and Fe₃Pt) lay about as far below.", "In our tests r²SCAN made most magnetic metals' net moments too large, a few by over half. A weak moment can be several times too large, and even a large one may not be real."], "structure": {"cell": {"a": 5.596}, "sites": [["Co", "8c", 0.25, 0.25, 0.25], ["Fe", "4a", 0, 0, 0], ["Si", "4b", 0.5, 0.5, 0.5]], "relaxed_in": "r²SCAN", "starting_structure": "a calculated one from the Materials Project", "before_relaxation": {"space_group": "Fm-3m", "cell": {"a": 5.599}, "sites": [["Co", "8c", 0.25, 0.25, 0.25], ["Fe", "4a", 0, 0, 0], ["Si", "4b", 0.5, 0.5, 0.5]]}}, "values": {"volume_Å3_per_atom": 10.95, "density_g_per_cm3": 7.65, "formation_energy_eV_per_atom": -0.417, "cohesive_energy_eV_per_atom": 5.1, "band_gap_eV": 0.0, "magnetic_order": "ferromagnetic", "net_spin_moment_μB_per_formula_unit": 5.98, "largest_atomic_spin_moment_μB": 3.1}, "notes_on_the_results": {"notes": ["Relaxed Co₂FeSi: space group Fm-3m, 4 atoms in the primitive cell, 10.95 Å³ per atom, 7.65 g/cm³", "Neighbours: Co has 4 Si at 2.42 Å, 4 Fe at 2.42 Å and 6 Co at 2.80 Å. Fe has 8 Co at 2.42 Å and 6 Si at 2.80 Å. Si has 8 Co at 2.42 Å and 6 Fe at 2.80 Å. The shortest Fe–Fe distance is 3.96 Å and Si–Si 3.96 Å.", "Formation energy: −0.417 eV per atom, from ferromagnetic fcc Co (space group Fm-3m, lower in r²SCAN than its usual form), ferromagnetic bcc Fe (space group Im-3m) and Si (space group Fd-3m).", "Cohesive energy: 5.10 eV per atom, from free atoms. The elements' own are Co 4.70, Fe 4.66, Si 4.67. These all leave out spin–orbit coupling, which usually lowers a free atom's energy more than a bound one's, and so would probably lower the crystal's cohesive energy by up to about 0.07 eV per atom.", "Magnetism: ferromagnetic, with a net moment of 5.98 μB per formula unit (μ₀M = 1.591 T). The moments within atomic spheres, whose radii are about 0.4 of each atom's shortest bond and so grow with it, are Co 1.54, Fe 3.10 μB.", "This is the lowest state found from nine collinear starts. On the structure relaxed from parallel spins, rougher runs with fewer k-points give the states these energies in meV per Co or Fe atom, by the share of pairs that are opposed: parallel, 0; 1/4 of Co–Fe at 2.42 Å and 1/3 of Co–Co at 2.80 Å, +161; 1/4 of Co–Fe at 2.42 Å and half of Co–Co at 2.80 Å, +191. With each relaxed and with the full k-points, the best other state of short period lies 185 meV per Co or Fe atom higher. An order that turns over less often, as with two layers up and two down, or unevenly, as with one spin in four, lies closer to parallel spins, at +153 meV per Co or Fe atom with the full k-points, but isn't counted as the best other state. The list leaves out further states, from +275 up.", "Band gap (r²SCAN): none, so it is a metal. The density of states at the Fermi level, averaged over about 0.1 eV, is 0.17 per eV per atom. Its spin polarisation is 71%, in favour of the majority spin. It isn't a half-metal: the minority spin has a gap of 0.72 eV, but the Fermi level lies 0.13 eV above it."]}, "run_times": {"this_calculation": ["VASP, r²SCAN single point, 9 runs (light settings): from 35 s (4 atoms, 5×5×5 k-mesh, spin-polarised) to 33 min (8 atoms, 256 k-points, spin-polarised) on 4 vCPUs, summing to 69 min.", "VASP, r²SCAN single point, 3 runs (spin-polarised): from 6.1 min (8 atoms, 500 k-points) to 20 min (16 atoms, 280 k-points) on 16 vCPUs, summing to 35 min.", "The learned potential PET-OMat, finite-difference Hessian to precondition DFT's relaxation, 5 runs: from 7 s (4 atoms) to 12 s (16 atoms) on 4 vCPUs, summing to 49 s.", "VASP, r²SCAN relaxation (4 atoms, 432 k-points, spin-polarised, 2 steps): 2.0 min on 4 vCPUs (Intel Xeon).", "VASP, r²SCAN relaxation, 4 runs (spin-polarised): from 94 s (4 atoms, 14×14×14 k-mesh, 1 step) to 53 min (16 atoms, 108 k-points, 6 steps) on 16 vCPUs, summing to 76 min.", "VASP, r²SCAN single point with band energies (4 atoms, 14×14×14 k-mesh, bands at 114 k-points, spin-polarised): 2.4 min on 16 vCPUs (AMD EPYC).", "Together these used 35 vCPU-hours."]}}